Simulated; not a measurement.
{"formula": "Y3ScO6", "space_group": "R-3", "property": "point defect", "of": {"defect": "Er on Y's site"}, "method": {"name": "HSE06 supercell at one k-point, with the atoms relaxed from where r²SCAN left them after a search in PBEsol, and corrected for its size, with r²SCAN's changes of energy in a larger supercell of 180 atoms, with the 4f electrons of Er held in the core, as many as Er³⁺ has", "program": "VASP 6.6.1, with our DFT code for the band gap and the permittivities, and pydefect 0.10.1 for the correction", "known_error": "This sort of defect wasn't checked systematically, but donors' levels deeper than 0.1 eV were 0.3 eV from measured ones on average, and anion vacancies' 0.5 eV; any level at which the 4f shell of Er gains or loses an electron is missing, and so is any charge that needs one; those tests had no larger supercell and no relaxation in the hybrid."}, "notes": ["Charges from +2 to −2 were calculated, in a supercell of 80 atoms whose images lie 11.0 Å apart. There, at one mean-value k-point, away from Γ, VASP relaxed 34 defect structures with PBEsol, and then, with r²SCAN, the best at each charge that the defect held. A relaxation stops, often at its first step in the second functional, once it is predicted to gain under 4 meV more in the first or 8 meV in the second, and that gain is counted. One that runs out of steps may have up to 50 meV left. The size correction (after Kumagai and Oba) uses a static permittivity of 12.2 to 13.6 by axis.", "An electron that might trap itself beside it wasn't sought.", "The remaining notes are on the crystal's structure and ground state.", "The gap in r²SCAN is typically 20 to 30% too narrow, by our tests."], "caution": "Some of these results are doubtful; see the notes after them.", "values": {"stable_charges": null, "transition_levels": null}, "structure": {"cell": {"a": 9.444, "c": 10.956}, "sites": [["Y", "18f", 0.0412, 0.267, 0.2058], ["Sc", "3a", 0, 0, 0], ["Sc", "3b", 0, 0, 0.5], ["O", "18f", 0.0278, 0.1856, 0.8797], ["O", "18f", 0.0274, 0.2092, 0.4033]], "relaxed_in": "r²SCAN", "starting_structure": "a calculated one from the Materials Cloud three-dimensional crystals database, as copied in the data set Massive Atomic Diversity"}, "ground_state": {"method": "r²SCAN", "program": "our DFT code", "energy_above_hull_meV_per_atom": 0, "magnetic_order": "none"}, "notes_on_the_results": {"notes": ["VASP then relaxed the perfect cell and five of the defect's structures in HSE06, on the same lattice. The perfect cell's atoms moved by up to 0.01 Å, which gained 0.01 eV, and the defect's structures were given the same moves beforehand. The valence-band top is the perfect cell's highest level, moved by r²SCAN's step from its k-point to the true top. The gap of 6.19 eV is HSE06's by our DFT code on r²SCAN's structure, less the 0.03 eV by which relaxing narrowed it at the cell's k-point.", "With r²SCAN, VASP also relaxed the states that are stable or nearly so in a larger supercell, of 180 atoms whose images lie 14.5 Å apart, and corrected them likewise. That changed their energies by −0.02 eV at +2, +0.01 eV at +1, 0.00 eV at 0, +0.04 eV at −1 and +0.15 eV at −2. HSE06 wasn't run in that cell, and its energies at those charges are given the same changes. A still larger cell might move a level by up to as much again, either way.", "Its levels in HSE06 aren't settled, since the study in r²SCAN, with self-interaction taken out, traps a hole on it, and the hybrid binds it less than that study does, and by under 0.6 eV if at all, starting from a structure from that study.", "Counting from the valence-band top, the study from r²SCAN's energies, in HSE06's gap of 6.22 eV on r²SCAN's structure, has (+1/0) at 0.52 eV; (0/−1) at 5.91 eV; (−1/−2) at 6.01 eV. That study's energy at a charge of +1 isn't plain r²SCAN's, whose self-interaction tends to spread a carrier. The trapped hole's energy is taken from its orbital, as calculated in the same structure without that carrier. Not all of that study's levels are settled.", "These further numbers aren't settled. By HSE06's own states, at +2, +1, 0, −1 and −2, the metastable (+1/0) lies 0.16 eV above the valence-band top, (+2/0) lies 0.36 eV above the valence-band top, (0/−1) lies 0.19 eV below the conduction-band bottom and (−1/−2) lies 0.16 eV below the conduction-band bottom."]}, "run_times": {"this_property": ["Our DFT code, r²SCAN single point (20 atoms, 54 k-points): 10 s on 4 vCPUs (Intel Xeon 6975P-C).", "Our DFT code, HSE06 single point with band energies (20 atoms, 3×3×3 k-mesh, bands at 6 k-points): 87 s on 16 vCPUs (AMD EPYC).", "Our DFT code, r²SCAN single point with band energies (20 atoms, 81 k-points, bands at 4 k-points): 8 s on 4 vCPUs (AMD EPYC 9R45).", "Our DFT code, r²SCAN DFPT Γ-point phonons, permittivity and Born charges with their ground state (20 atoms, 54 k-points, further k-points of its own for the field's response): 1.7 min on 16 vCPUs (Intel Xeon).", "pydefect, finite-size charge corrections, 52 runs: 2 to 5 s each on 4 vCPUs, summing to 2.3 min.", "Its runs, timed or not, include those on the perfect crystal, and the semilocal search for the defect's structures."]}}